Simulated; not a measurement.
{"material": "amorphous Al₀.₆Ca₀.₄O₁.₃ on GaN", "family": "amorphous insulators on GaN and silicon carbide", "design": {"channel": "GaN", "host": "Al", "guest": "Ca", "share": 0.4, "nitrogen": 0}, "what": "one periodic stack of amorphous Al₀.₆Ca₀.₄O₁.₃ and GaN(0001), with two interfaces", "formula": "Al32Ca21Ga120H18N120O78", "method": "Quenched from the melt with the learned potential PET-MAD, and partly relaxed in r²SCAN with the channel's inner planes held. The barriers use this stack's line-up, HSE06 edges for the channel, and dielectric-dependent PBE0 edges for the vibrating glass. The channel is two mirrored halves, whose backs are capped with hydrogen and face each other across a gap.", "check_against_measurements": {"summary": "Barriers for holes were compared with 18 photoemission values from three groups, mostly of simple oxides on GaN. A change of insulator within one group's values was 0.63 eV off, against 1.03 eV for predicting no change, but among the metal oxides alone it was hardly better than predicting no change. Barriers for electrons failed the same check (1.6 eV off, no better than no change), and oxynitrides, the interface's own dipole and the other properties are unchecked.", "properties": {"barrier for holes": {"bar": "missed, with an error in a change of 0.63 eV, where 0.5 was allowed and predicting no change gives 1.03", "least_change_taken_as_resolved": "0.65 eV"}}, "failed": {"barrier for electrons": "an error in a change of 1.63 eV, against a bar of 0.50 and 1.60 for predicting no change"}}, "known_limit": "Against 12 measured cases on GaN and SiC, ten of this method's conduction edges were within about 0.8 eV, as often high as low. MgO's was about 3 eV too low, and that of an oxide of Al and Ti 1.5 eV too high. So a change in the barrier for electrons between insulators was no better than predicting none.", "caveats": ["By our own rule, a cell is partly crystallised if its cations' strongest Bragg peak is over half a perfect crystal's. Glassy ones have 0.15 to 0.4 of it, and some lie between.", "The hybrid's gaps of these glasses can miss those of real films by about 2 eV either way. Silica's is 9.9 eV against a measured 8.9 (Afanas'ev and Stesmans, 2000), and MgO's barriers on GaN are 2.3 eV for holes and 0.1 for electrons, against a measured 1.2 and 2.8 (Supardan and colleagues, 2019)."], "against_photoemission": "This very pair wasn't compared. In the check's Al₂O₃ on GaN, the insulator's conduction edge over the channel's valence edge is 0.13 eV above the median of 3 series of measurements (whose values span 0.8 eV), and the barrier for holes is within 0.1 eV of the median of 2 series of measurements (whose values span 0.8 eV). In the check's Al₀.₆₄Ti₀.₃₆O₁.₆₈ on GaN, the insulator's conduction edge over the channel's valence edge is 1.55 eV above one group's measured value, and the barrier for holes is 0.66 eV above one group's measured value. This design may miss by another amount.", "quench_ps": 13.8, "partly_crystallised": false, "strongest_bragg_peak_of_the_cations": 0.314, "barriers_ev": {"electrons": 1.746, "holes": 1.616}, "r2scan_gap_at_one_k_point_ev": 2.267, "largest_force_left_ev_angstrom": 0.068, "structure_from_learned_potential": {"lattice_angstrom": [[9.567, 5.524, 0.0], [-9.567, 5.524, 0.0], [0.0, 0.0, 47.432]], "sites_fractional": [["Ga", 0.9995, 0.5011, 0.5894], ["Ga", 0.1678, 0.8317, 0.5914], ["Ga", 0.0045, 0.9983, 0.5908], ["Ga", 0.1693, 0.3277, 0.5884], ["Ga", 0.3343, 0.6654, 0.5888], ["Ga", 0.3337, 0.1633, 0.5907], ["Ga", 0.4973, 0.4985, 0.5953], ["Ga", 0.669, 0.8315, 0.5905], ["Ga", 0.4987, 0.9983, 0.5886], ["Ga", 0.6695, 0.336, 0.5952], ["Ga", 0.8318, 0.6671, 0.5948], ["Ga", 0.8395, 0.1695, 0.5915], ["N", 0.1693, 0.6674, 0.5768], ["N", 0.3322, 0.9979, 0.5768], ["N", 0.1698, 0.1631, 0.5759], ["N", 0.3354, 0.4987, 0.5782], ["N", 0.5016, 0.832, 0.5767], ["N", 0.5016, 0.3343, 0.5802], ["N", 0.6634, 0.6611, 0.579], ["N", 0.8361, 0.0005, 0.5784], ["N", 0.6696, 0.1688, 0.5793], ["N", 0.8302, 0.4998, 0.5787], ["N", 0.9993, 0.8276, 0.5784], ["N", 0.0041, 0.335, 0.5773], ["Ga", 0.167, 0.6673, 0.5361], ["Ga", 0.3324, 0.9996, 0.5362], ["Ga", 0.167, 0.1654, 0.5358], ["Ga", 0.3348, 0.4999, 0.5367], ["Ga", 0.5006, 0.8332, 0.536], ["Ga", 0.5009, 0.3343, 0.5381], ["Ga", 0.6662, 0.665, 0.5377], ["Ga", 0.8338, 0.0002, 0.5369], ["Ga", 0.6677, 0.1684, 0.5374], ["Ga", 0.8318, 0.5002, 0.5375], ["Ga", 0.9993, 0.8315, 0.5373], ["Ga", 0.0004, 0.3337, 0.5363], ["N", 0.0, 0.5, 0.5233], ["N", 0.1667, 0.8333, 0.5233], ["N", 0.0, 0.0, 0.5233], ["N", 0.1667, 0.3333, 0.5233], ["N", 0.3333, 0.6667, 0.5233], ["N", 0.3333, 0.1667, 0.5233], ["N", 0.5, 0.5, 0.5233], ["N", 0.6667, 0.8333, 0.5233], ["N", 0.5, 0.0, 0.5233], ["N", 0.6667, 0.3333, 0.5233], ["N", 0.8333, 0.6667, 0.5233], ["N", 0.8333, 0.1667, 0.5233], ["Ga", 0.0, 0.5, 0.482], ["Ga", 0.1667, 0.8333, 0.482], ["Ga", 0.0, 0.0, 0.482], ["Ga", 0.1667, 0.3333, 0.482], ["Ga", 0.3333, 0.6667, 0.482], ["Ga", 0.3333, 0.1667, 0.482], ["Ga", 0.5, 0.5, 0.482], ["Ga", 0.6667, 0.8333, 0.482], ["Ga", 0.5, 0.0, 0.482], ["Ga", 0.6667, 0.3333, 0.482], ["Ga", 0.8333, 0.6667, 0.482], ["Ga", 0.8333, 0.1667, 0.482], ["N", 0.1667, 0.6667, 0.4685], ["N", 0.3333, 1.0, 0.4685], ["N", 0.1667, 0.1667, 0.4685], ["N", 0.3333, 0.5, 0.4685], ["N", 0.5, 0.8333, 0.4685], ["N", 0.5, 0.3333, 0.4685], ["N", 0.6667, 0.6667, 0.4685], ["N", 0.8333, 1.0, 0.4685], ["N", 0.6667, 0.1667, 0.4685], ["N", 0.8333, 0.5, 0.4685], ["N", 0.0, 0.8333, 0.4685], ["N", 1.0, 0.3333, 0.4685], ["Ga", 0.1667, 0.6667, 0.4273], ["Ga", 0.3333, 1.0, 0.4273], ["Ga", 0.1667, 0.1667, 0.4273], ["Ga", 0.3333, 0.5, 0.4273], ["Ga", 0.5, 0.8333, 0.4273], ["Ga", 0.5, 0.3333, 0.4273], ["Ga", 0.6667, 0.6667, 0.4273], ["Ga", 0.8333, 1.0, 0.4273], ["Ga", 0.6667, 0.1667, 0.4273], ["Ga", 0.8333, 0.5, 0.4273], ["Ga", 0.0, 0.8333, 0.4273], ["Ga", 1.0, 0.3333, 0.4273], ["N", 0.0, 0.5, 0.4138], ["N", 0.1667, 0.8333, 0.4138], ["N", 0.0, 0.0, 0.4138], ["N", 0.1667, 0.3333, 0.4138], ["N", 0.3333, 0.6667, 0.4138], ["N", 0.3333, 0.1667, 0.4138], ["N", 0.5, 0.5, 0.4138], ["N", 0.6667, 0.8333, 0.4138], ["N", 0.5, 0.0, 0.4138], ["N", 0.6667, 0.3333, 0.4138], ["N", 0.8333, 0.6667, 0.4138], ["N", 0.8333, 0.1667, 0.4138], ["Ga", 0.0, 0.5, 0.3725], ["Ga", 0.1667, 0.8333, 0.3725], ["Ga", 0.0, 0.0, 0.3725], ["Ga", 0.1667, 0.3333, 0.3725], ["Ga", 0.3333, 0.6667, 0.3725], ["Ga", 0.3333, 0.1667, 0.3725], ["Ga", 0.5, 0.5, 0.3725], ["Ga", 0.6667, 0.8333, 0.3725], ["Ga", 0.5, 0.0, 0.3725], ["Ga", 0.6667, 0.3333, 0.3725], ["Ga", 0.8333, 0.6667, 0.3725], ["Ga", 0.8333, 0.1667, 0.3725], ["N", 0.1667, 0.6667, 0.359], ["N", 0.3333, 1.0, 0.359], ["N", 0.1667, 0.1667, 0.359], ["N", 0.3333, 0.5, 0.359], ["N", 0.5, 0.8333, 0.359], ["N", 0.5, 0.3333, 0.359], ["N", 0.6667, 0.6667, 0.359], ["N", 0.8333, 1.0, 0.359], ["N", 0.6667, 0.1667, 0.359], ["N", 0.8333, 0.5, 0.359], ["N", 0.0, 0.8333, 0.359], ["N", 1.0, 0.3333, 0.359], ["H", 0.3333, 1.0, 0.3375], ["H", 0.1667, 0.1667, 0.3375], ["H", 0.3333, 0.5, 0.3375], ["H", 0.5, 0.8333, 0.3375], ["H", 0.6667, 0.6667, 0.3375], ["H", 0.6667, 0.1667, 0.3375], ["H", 0.8333, 0.5, 0.3375], ["H", 0.0, 0.8333, 0.3375], ["H", 1.0, 0.3333, 0.3375], ["Ga", 0.0026, 0.5073, 0.9999], ["Ga", 0.1727, 0.8424, 0.0015], ["Ga", 0.9992, 0.0028, 0.0018], ["Ga", 0.169, 0.3401, 0.0006], ["Ga", 0.3347, 0.6722, 0.9999], ["Ga", 0.3299, 0.1667, 0.0029], ["Ga", 0.5035, 0.5096, 0.9991], ["Ga", 0.6717, 0.8382, 0.0], ["Ga", 0.5036, 0.0042, 0.999], ["Ga", 0.6636, 0.3351, 0.0013], ["Ga", 0.8378, 0.6705, 0.9975], ["Ga", 0.8394, 0.1715, 0.9996], ["N", 0.1697, 0.6729, 0.0135], ["N", 0.3391, 0.0048, 0.0148], ["N", 0.1654, 0.1708, 0.0144], ["N", 0.3357, 0.5062, 0.0135], ["N", 0.503, 0.8381, 0.013], ["N", 0.4969, 0.3388, 0.0134], ["N", 0.6727, 0.6704, 0.013], ["N", 0.8343, 0.0039, 0.014], ["N", 0.6706, 0.1694, 0.0131], ["N", 0.8328, 0.5028, 0.0129], ["N", 0.0017, 0.8367, 0.0137], ["N", 0.003, 0.3413, 0.0138], ["Ga", 0.1672, 0.6671, 0.0548], ["Ga", 0.3345, 0.0001, 0.0554], ["Ga", 0.1663, 0.1673, 0.0553], ["Ga", 0.3339, 0.5008, 0.0546], ["Ga", 0.5005, 0.8341, 0.0543], ["Ga", 0.4998, 0.3348, 0.0548], ["Ga", 0.668, 0.6669, 0.0542], ["Ga", 0.8331, 0.0004, 0.0549], ["Ga", 0.6672, 0.1665, 0.0544], ["Ga", 0.8336, 0.501, 0.0543], ["Ga", 0.9995, 0.833, 0.0547], ["Ga", 0.0002, 0.3344, 0.0547], ["N", 0.0, 0.5, 0.0682], ["N", 0.1667, 0.8333, 0.0682], ["N", 0.0, 0.0, 0.0682], ["N", 0.1667, 0.3333, 0.0682], ["N", 0.3333, 0.6667, 0.0682], ["N", 0.3333, 0.1667, 0.0682], ["N", 0.5, 0.5, 0.0682], ["N", 0.6667, 0.8333, 0.0682], ["N", 0.5, 0.0, 0.0682], ["N", 0.6667, 0.3333, 0.0682], ["N", 0.8333, 0.6667, 0.0682], ["N", 0.8333, 0.1667, 0.0682], ["Ga", 0.0, 0.5, 0.1095], ["Ga", 0.1667, 0.8333, 0.1095], ["Ga", 0.0, 0.0, 0.1095], ["Ga", 0.1667, 0.3333, 0.1095], ["Ga", 0.3333, 0.6667, 0.1095], ["Ga", 0.3333, 0.1667, 0.1095], ["Ga", 0.5, 0.5, 0.1095], ["Ga", 0.6667, 0.8333, 0.1095], ["Ga", 0.5, 0.0, 0.1095], ["Ga", 0.6667, 0.3333, 0.1095], ["Ga", 0.8333, 0.6667, 0.1095], ["Ga", 0.8333, 0.1667, 0.1095], ["N", 0.1667, 0.6667, 0.123], ["N", 0.3333, 1.0, 0.123], ["N", 0.1667, 0.1667, 0.123], ["N", 0.3333, 0.5, 0.123], ["N", 0.5, 0.8333, 0.123], ["N", 0.5, 0.3333, 0.123], ["N", 0.6667, 0.6667, 0.123], ["N", 0.8333, 1.0, 0.123], ["N", 0.6667, 0.1667, 0.123], ["N", 0.8333, 0.5, 0.123], ["N", 0.0, 0.8333, 0.123], ["N", 1.0, 0.3333, 0.123], ["Ga", 0.1667, 0.6667, 0.1643], ["Ga", 0.3333, 1.0, 0.1643], ["Ga", 0.1667, 0.1667, 0.1643], ["Ga", 0.3333, 0.5, 0.1643], ["Ga", 0.5, 0.8333, 0.1643], ["Ga", 0.5, 0.3333, 0.1643], ["Ga", 0.6667, 0.6667, 0.1643], ["Ga", 0.8333, 1.0, 0.1643], ["Ga", 0.6667, 0.1667, 0.1643], ["Ga", 0.8333, 0.5, 0.1643], ["Ga", 0.0, 0.8333, 0.1643], ["Ga", 1.0, 0.3333, 0.1643], ["N", 0.0, 0.5, 0.1778], ["N", 0.1667, 0.8333, 0.1778], ["N", 0.0, 0.0, 0.1778], ["N", 0.1667, 0.3333, 0.1778], ["N", 0.3333, 0.6667, 0.1778], ["N", 0.3333, 0.1667, 0.1778], ["N", 0.5, 0.5, 0.1778], ["N", 0.6667, 0.8333, 0.1778], ["N", 0.5, 0.0, 0.1778], ["N", 0.6667, 0.3333, 0.1778], ["N", 0.8333, 0.6667, 0.1778], ["N", 0.8333, 0.1667, 0.1778], ["Ga", 0.0, 0.5, 0.219], ["Ga", 0.1667, 0.8333, 0.219], ["Ga", 0.0, 0.0, 0.219], ["Ga", 0.1667, 0.3333, 0.219], ["Ga", 0.3333, 0.6667, 0.219], ["Ga", 0.3333, 0.1667, 0.219], ["Ga", 0.5, 0.5, 0.219], ["Ga", 0.6667, 0.8333, 0.219], ["Ga", 0.5, 0.0, 0.219], ["Ga", 0.6667, 0.3333, 0.219], ["Ga", 0.8333, 0.6667, 0.219], ["Ga", 0.8333, 0.1667, 0.219], ["N", 0.1667, 0.6667, 0.2325], ["N", 0.3333, 1.0, 0.2325], ["N", 0.1667, 0.1667, 0.2325], ["N", 0.3333, 0.5, 0.2325], ["N", 0.5, 0.8333, 0.2325], ["N", 0.5, 0.3333, 0.2325], ["N", 0.6667, 0.6667, 0.2325], ["N", 0.8333, 1.0, 0.2325], ["N", 0.6667, 0.1667, 0.2325], ["N", 0.8333, 0.5, 0.2325], ["N", 0.0, 0.8333, 0.2325], ["N", 1.0, 0.3333, 0.2325], ["H", 0.3333, 1.0, 0.254], ["H", 0.1667, 0.1667, 0.254], ["H", 0.3333, 0.5, 0.254], ["H", 0.5, 0.8333, 0.254], ["H", 0.6667, 0.6667, 0.254], ["H", 0.6667, 0.1667, 0.254], ["H", 0.8333, 0.5, 0.254], ["H", 0.0, 0.8333, 0.254], ["H", 1.0, 0.3333, 0.254], ["O", 0.5872, 0.444, 0.8591], ["O", 0.8201, 0.5178, 0.7441], ["Al", 0.6147, 0.8572, 0.7058], ["O", 0.7587, 0.2619, 0.8982], ["Al", 0.1534, 0.0139, 0.9437], ["Al", 0.1087, 0.8002, 0.8901], ["Ca", 0.3586, 0.8506, 0.9287], ["O", 0.8763, 0.1867, 0.9616], ["O", 0.6602, 0.9749, 0.8062], ["O", 0.48, 0.9746, 0.6275], ["Al", 0.361, 0.6509, 0.7549], ["Al", 0.4041, 0.9167, 0.8558], ["O", 0.8024, 0.9427, 0.7031], ["Al", 0.0226, 0.1841, 0.9456], ["Ca", 0.6674, 0.1406, 0.6526], ["O", 0.8725, 0.6867, 0.9588], ["Al", 0.3838, 0.063, 0.7659], ["Ca", 0.1706, 0.508, 0.9314], ["O", 0.2971, 0.1645, 0.7719], ["Al", 0.4861, 0.1662, 0.9488], ["O", 0.0494, 0.4045, 0.7164], ["Ca", 0.5007, 0.3051, 0.6643], ["Al", 0.3007, 0.4268, 0.6553], ["O", 0.8436, 0.1542, 0.8519], ["Ca", 0.8101, 0.606, 0.7864], ["Ca", 0.4772, 0.5494, 0.8759], ["O", 0.3914, 0.0775, 0.7284], ["O", 0.6967, 0.2184, 0.6992], ["O", 0.8996, 0.9518, 0.84], ["Al", 0.9959, 0.1332, 0.8367], ["Al", 0.0251, 0.2657, 0.6477], ["O", 0.4552, 0.2067, 0.916], ["Ca", 0.8115, 0.8939, 0.7965], ["O", 0.0338, 0.0058, 0.628], ["O", 0.0081, 0.0196, 0.9621], ["Ca", 0.8368, 0.839, 0.9302], ["O", 0.3485, 0.5247, 0.6884], ["Ca", 0.0428, 0.5394, 0.749], ["Al", 0.5089, 0.6936, 0.9483], ["O", 0.5868, 0.4377, 0.793], ["Ca", 0.8643, 0.5338, 0.6581], ["O", 0.266, 0.6631, 0.7266], ["Al", 0.6695, 0.0501, 0.8384], ["O", 0.6749, 0.3376, 0.6345], ["Al", 0.1699, 0.1338, 0.6497], ["O", 0.9812, 0.7591, 0.8655], ["O", 0.5886, 0.6909, 0.7106], ["O", 0.0539, 0.7687, 0.7339], ["O", 0.1516, 0.6608, 0.6785], ["O", 0.6407, 0.8225, 0.6287], ["O", 0.557, 0.8826, 0.8605], ["O", 0.8253, 0.7734, 0.7502], ["O", 0.173, 0.8579, 0.9623], ["O", 0.3801, 0.5028, 0.7497], ["O", 0.0059, 0.2678, 0.9112], ["Ca", 0.2454, 0.8424, 0.7074], ["Al", 0.1727, 0.6546, 0.6424], ["Al", 0.8446, 0.173, 0.8905], ["O", 0.6678, 0.8254, 0.9615], ["Ca", 0.9351, 0.8911, 0.6673], ["O", 0.3258, 0.1363, 0.6298], ["Ca", 0.478, 0.7429, 0.8153], ["O", 0.6321, 0.3132, 0.9631], ["Al", 0.8464, 0.7854, 0.8545], ["O", 0.1378, 0.4373, 0.6604], ["O", 0.2935, 0.4278, 0.9035], ["O", 0.2474, 0.6076, 0.7847], ["O", 0.0465, 0.0774, 0.7401], ["O", 0.176, 0.9941, 0.6734], ["O", 0.8346, 0.6732, 0.69], ["Al", 0.2165, 0.7354, 0.799], ["O", 0.3131, 0.7967, 0.8294], ["O", 0.4979, 0.387, 0.7114], ["Al", 0.4945, 0.8306, 0.64], ["O", 0.3176, 0.1404, 0.9634], ["O", 0.2943, 0.8927, 0.8839], ["O", 0.1112, 0.6737, 0.9147], ["O", 0.7173, 0.7513, 0.8819], ["Al", 0.0319, 0.7031, 0.9454], ["Ca", 0.8953, 0.1872, 0.7121], ["Ca", 0.3396, 0.3873, 0.7912], ["O", 0.0311, 0.9231, 0.7867], ["Ca", 0.6389, 0.6655, 0.661], ["O", 0.7779, 0.004, 0.9046], ["O", 0.1754, 0.2934, 0.6269], ["O", 0.198, 0.8255, 0.6309], ["Ca", 0.8212, 0.3388, 0.9405], ["O", 0.4995, 0.5374, 0.9602], ["O", 0.0112, 0.5365, 0.961], ["Al", 0.5318, 0.0806, 0.7082], ["O", 0.3493, 0.6818, 0.9602], ["O", 0.4401, 0.0566, 0.6756], ["O", 0.5345, 0.0871, 0.8461], ["Ca", 0.5801, 0.2604, 0.8771], ["O", 0.5395, 0.8675, 0.6746], ["O", 0.5622, 0.9581, 0.7265], ["Al", 0.1116, 0.0959, 0.7757], ["O", 0.1481, 0.1511, 0.9219], ["Al", 0.5922, 0.5122, 0.8262], ["Al", 0.4572, 0.5202, 0.7161], ["Ca", 0.6044, 0.341, 0.7475], ["O", 0.5031, 0.743, 0.9127], ["O", 0.8153, 0.6765, 0.6331], ["O", 0.0396, 0.6733, 0.7899], ["Ca", 0.3688, 0.3389, 0.9371], ["O", 0.3361, 0.6766, 0.6296], ["O", 0.0597, 0.873, 0.9193], ["O", 0.0212, 0.1456, 0.672], ["O", 0.8674, 0.203, 0.6301], ["Al", 0.6158, 0.9815, 0.7668], ["O", 0.2929, 0.2765, 0.6709], ["O", 0.7892, 0.0162, 0.7574], ["Ca", 0.2504, 0.171, 0.7125], ["O", 0.4908, 0.0177, 0.96], ["O", 0.7445, 0.6857, 0.824], ["O", 0.015, 0.5387, 0.6269], ["Al", 0.8666, 0.6746, 0.7256], ["O", 0.2676, 0.8882, 0.7758], ["O", 0.1275, 0.2247, 0.8601], ["O", 0.4655, 0.4882, 0.6354], ["O", 0.5091, 0.7937, 0.7693], ["O", 0.4464, 0.5386, 0.8277], ["O", 0.1679, 0.3348, 0.9616], ["Al", 0.1531, 0.2643, 0.8944], ["Al", 0.0868, 0.8255, 0.769], ["Al", 0.6425, 0.8557, 0.8896], ["O", 0.5591, 0.112, 0.7712], ["Al", 0.1882, 0.5329, 0.696], ["O", 0.0692, 0.1815, 0.8017], ["Al", 0.8667, 0.9401, 0.737], ["Al", 0.3076, 0.9886, 0.6489]]}, "structure_after_r2scan": {"lattice_angstrom": [[9.567, 5.524, 0.0], [-9.567, 5.524, 0.0], [0.0, 0.0, 47.432]], "sites_fractional": [["Ga", 0.9978, 0.501, 0.5896], ["Ga", 0.1672, 0.8304, 0.5918], ["Ga", 0.0022, 0.9971, 0.5909], ["Ga", 0.1674, 0.3264, 0.5886], ["Ga", 0.3331, 0.6647, 0.5887], ["Ga", 0.3314, 0.1608, 0.5912], ["Ga", 0.4952, 0.4976, 0.5954], ["Ga", 0.6679, 0.8304, 0.5906], ["Ga", 0.4989, 0.9966, 0.5887], ["Ga", 0.6669, 0.3347, 0.595], ["Ga", 0.8301, 0.6668, 0.5949], ["Ga", 0.8377, 0.1695, 0.5914], ["N", 0.1681, 0.6668, 0.5768], ["N", 0.3319, 0.9967, 0.5772], ["N", 0.1683, 0.1618, 0.5762], ["N", 0.3335, 0.4973, 0.5782], ["N", 0.5006, 0.8301, 0.5764], ["N", 0.4986, 0.3327, 0.5804], ["N", 0.6619, 0.66, 0.5789], ["N", 0.8346, 0.0002, 0.5784], ["N", 0.6684, 0.1686, 0.579], ["N", 0.8285, 0.499, 0.5788], ["N", 0.999, 0.8274, 0.5787], ["N", 0.0032, 0.335, 0.5773], ["Ga", 0.1668, 0.6673, 0.5362], ["Ga", 0.3323, 0.9994, 0.5365], ["Ga", 0.167, 0.1653, 0.536], ["Ga", 0.3347, 0.4997, 0.5368], ["Ga", 0.5005, 0.8331, 0.536], ["Ga", 0.5004, 0.3341, 0.5382], ["Ga", 0.666, 0.6648, 0.5377], ["Ga", 0.8336, 0.0001, 0.537], ["Ga", 0.6675, 0.1683, 0.5374], ["Ga", 0.8315, 0.5003, 0.5377], ["Ga", 0.9993, 0.8315, 0.5375], ["Ga", 0.0004, 0.3338, 0.5364], ["N", 0.0, 0.5, 0.5233], ["N", 0.1667, 0.8333, 0.5233], ["N", 0.0, 0.0, 0.5233], ["N", 0.1667, 0.3333, 0.5233], ["N", 0.3333, 0.6667, 0.5233], ["N", 0.3333, 0.1667, 0.5233], ["N", 0.5, 0.5, 0.5233], ["N", 0.6667, 0.8333, 0.5233], ["N", 0.5, 0.0, 0.5233], ["N", 0.6667, 0.3333, 0.5233], ["N", 0.8333, 0.6667, 0.5233], ["N", 0.8333, 0.1667, 0.5233], ["Ga", 0.0, 0.5, 0.482], ["Ga", 0.1667, 0.8333, 0.482], ["Ga", 0.0, 0.0, 0.482], ["Ga", 0.1667, 0.3333, 0.482], ["Ga", 0.3333, 0.6667, 0.482], ["Ga", 0.3333, 0.1667, 0.482], ["Ga", 0.5, 0.5, 0.482], ["Ga", 0.6667, 0.8333, 0.482], ["Ga", 0.5, 0.0, 0.482], ["Ga", 0.6667, 0.3333, 0.482], ["Ga", 0.8333, 0.6667, 0.482], ["Ga", 0.8333, 0.1667, 0.482], ["N", 0.1667, 0.6667, 0.4685], ["N", 0.3333, 1.0, 0.4685], ["N", 0.1667, 0.1667, 0.4685], ["N", 0.3333, 0.5, 0.4685], ["N", 0.5, 0.8333, 0.4685], ["N", 0.5, 0.3333, 0.4685], ["N", 0.6667, 0.6667, 0.4685], ["N", 0.8333, 1.0, 0.4685], ["N", 0.6667, 0.1667, 0.4685], ["N", 0.8333, 0.5, 0.4685], ["N", 0.0, 0.8333, 0.4685], ["N", 1.0, 0.3333, 0.4685], ["Ga", 0.1667, 0.6667, 0.4273], ["Ga", 0.3333, 1.0, 0.4273], ["Ga", 0.1667, 0.1667, 0.4273], ["Ga", 0.3333, 0.5, 0.4273], ["Ga", 0.5, 0.8333, 0.4273], ["Ga", 0.5, 0.3333, 0.4273], ["Ga", 0.6667, 0.6667, 0.4273], ["Ga", 0.8333, 1.0, 0.4273], ["Ga", 0.6667, 0.1667, 0.4273], ["Ga", 0.8333, 0.5, 0.4273], ["Ga", 0.0, 0.8333, 0.4273], ["Ga", 1.0, 0.3333, 0.4273], ["N", 0.0, 0.5, 0.4138], ["N", 0.1667, 0.8333, 0.4138], ["N", 0.0, 0.0, 0.4138], ["N", 0.1667, 0.3333, 0.4138], ["N", 0.3333, 0.6667, 0.4138], ["N", 0.3333, 0.1667, 0.4138], ["N", 0.5, 0.5, 0.4138], ["N", 0.6667, 0.8333, 0.4138], ["N", 0.5, 0.0, 0.4138], ["N", 0.6667, 0.3333, 0.4138], ["N", 0.8333, 0.6667, 0.4138], ["N", 0.8333, 0.1667, 0.4138], ["Ga", 0.0, 0.5, 0.3725], ["Ga", 0.1667, 0.8333, 0.3725], ["Ga", 0.0, 0.0, 0.3725], ["Ga", 0.1667, 0.3333, 0.3725], ["Ga", 0.3333, 0.6667, 0.3725], ["Ga", 0.3333, 0.1667, 0.3725], ["Ga", 0.5, 0.5, 0.3725], ["Ga", 0.6667, 0.8333, 0.3725], ["Ga", 0.5, 0.0, 0.3725], ["Ga", 0.6667, 0.3333, 0.3725], ["Ga", 0.8333, 0.6667, 0.3725], ["Ga", 0.8333, 0.1667, 0.3725], ["N", 0.1667, 0.6667, 0.359], ["N", 0.3333, 1.0, 0.359], ["N", 0.1667, 0.1667, 0.359], ["N", 0.3333, 0.5, 0.359], ["N", 0.5, 0.8333, 0.359], ["N", 0.5, 0.3333, 0.359], ["N", 0.6667, 0.6667, 0.359], ["N", 0.8333, 1.0, 0.359], ["N", 0.6667, 0.1667, 0.359], ["N", 0.8333, 0.5, 0.359], ["N", 0.0, 0.8333, 0.359], ["N", 1.0, 0.3333, 0.359], ["H", 0.3333, 1.0, 0.3375], ["H", 0.1667, 0.1667, 0.3375], ["H", 0.3333, 0.5, 0.3375], ["H", 0.5, 0.8333, 0.3375], ["H", 0.6667, 0.6667, 0.3375], ["H", 0.6667, 0.1667, 0.3375], ["H", 0.8333, 0.5, 0.3375], ["H", 0.0, 0.8333, 0.3375], ["H", 1.0, 0.3333, 0.3375], ["Ga", 0.0007, 0.5047, 0.9999], ["Ga", 0.1712, 0.8401, 0.0014], ["Ga", 0.9977, 0.0004, 0.0017], ["Ga", 0.1673, 0.3377, 0.0005], ["Ga", 0.3327, 0.6698, 1.0], ["Ga", 0.3279, 0.1643, 0.0029], ["Ga", 0.5019, 0.5073, 0.999], ["Ga", 0.6699, 0.8357, 0.9998], ["Ga", 0.502, 0.0015, 0.9992], ["Ga", 0.6617, 0.3329, 0.0009], ["Ga", 0.8361, 0.6682, 0.9976], ["Ga", 0.8378, 0.169, 0.9996], ["N", 0.168, 0.6708, 0.0135], ["N", 0.3375, 0.0026, 0.0148], ["N", 0.1639, 0.1687, 0.0144], ["N", 0.3343, 0.504, 0.0134], ["N", 0.5015, 0.8356, 0.013], ["N", 0.4955, 0.3367, 0.0132], ["N", 0.6712, 0.6683, 0.013], ["N", 0.8328, 0.0014, 0.014], ["N", 0.6692, 0.1676, 0.013], ["N", 0.8309, 0.5004, 0.0128], ["N", 0.0005, 0.8347, 0.0136], ["N", 0.0016, 0.3391, 0.0138], ["Ga", 0.167, 0.6669, 0.0547], ["Ga", 0.3343, 0.9998, 0.0554], ["Ga", 0.166, 0.1672, 0.0553], ["Ga", 0.3337, 0.5006, 0.0545], ["Ga", 0.5003, 0.8339, 0.0543], ["Ga", 0.4997, 0.3347, 0.0547], ["Ga", 0.6678, 0.6667, 0.0542], ["Ga", 0.8328, 0.0001, 0.0549], ["Ga", 0.6671, 0.1663, 0.0543], ["Ga", 0.8332, 0.5006, 0.0542], ["Ga", 0.9994, 0.8328, 0.0547], ["Ga", 0.0001, 0.3342, 0.0546], ["N", 0.0, 0.5, 0.0682], ["N", 0.1667, 0.8333, 0.0682], ["N", 0.0, 0.0, 0.0682], ["N", 0.1667, 0.3333, 0.0682], ["N", 0.3333, 0.6667, 0.0682], ["N", 0.3333, 0.1667, 0.0682], ["N", 0.5, 0.5, 0.0682], ["N", 0.6667, 0.8333, 0.0682], ["N", 0.5, 0.0, 0.0682], ["N", 0.6667, 0.3333, 0.0682], ["N", 0.8333, 0.6667, 0.0682], ["N", 0.8333, 0.1667, 0.0682], ["Ga", 0.0, 0.5, 0.1095], ["Ga", 0.1667, 0.8333, 0.1095], ["Ga", 0.0, 0.0, 0.1095], ["Ga", 0.1667, 0.3333, 0.1095], ["Ga", 0.3333, 0.6667, 0.1095], ["Ga", 0.3333, 0.1667, 0.1095], ["Ga", 0.5, 0.5, 0.1095], ["Ga", 0.6667, 0.8333, 0.1095], ["Ga", 0.5, 0.0, 0.1095], ["Ga", 0.6667, 0.3333, 0.1095], ["Ga", 0.8333, 0.6667, 0.1095], ["Ga", 0.8333, 0.1667, 0.1095], ["N", 0.1667, 0.6667, 0.123], ["N", 0.3333, 1.0, 0.123], ["N", 0.1667, 0.1667, 0.123], ["N", 0.3333, 0.5, 0.123], ["N", 0.5, 0.8333, 0.123], ["N", 0.5, 0.3333, 0.123], ["N", 0.6667, 0.6667, 0.123], ["N", 0.8333, 1.0, 0.123], ["N", 0.6667, 0.1667, 0.123], ["N", 0.8333, 0.5, 0.123], ["N", 0.0, 0.8333, 0.123], ["N", 1.0, 0.3333, 0.123], ["Ga", 0.1667, 0.6667, 0.1643], ["Ga", 0.3333, 1.0, 0.1643], ["Ga", 0.1667, 0.1667, 0.1643], ["Ga", 0.3333, 0.5, 0.1643], ["Ga", 0.5, 0.8333, 0.1643], ["Ga", 0.5, 0.3333, 0.1643], ["Ga", 0.6667, 0.6667, 0.1643], ["Ga", 0.8333, 1.0, 0.1643], ["Ga", 0.6667, 0.1667, 0.1643], ["Ga", 0.8333, 0.5, 0.1643], ["Ga", 0.0, 0.8333, 0.1643], ["Ga", 1.0, 0.3333, 0.1643], ["N", 0.0, 0.5, 0.1778], ["N", 0.1667, 0.8333, 0.1778], ["N", 0.0, 0.0, 0.1778], ["N", 0.1667, 0.3333, 0.1778], ["N", 0.3333, 0.6667, 0.1778], ["N", 0.3333, 0.1667, 0.1778], ["N", 0.5, 0.5, 0.1778], ["N", 0.6667, 0.8333, 0.1778], ["N", 0.5, 0.0, 0.1778], ["N", 0.6667, 0.3333, 0.1778], ["N", 0.8333, 0.6667, 0.1778], ["N", 0.8333, 0.1667, 0.1778], ["Ga", 0.0, 0.5, 0.219], ["Ga", 0.1667, 0.8333, 0.219], ["Ga", 0.0, 0.0, 0.219], ["Ga", 0.1667, 0.3333, 0.219], ["Ga", 0.3333, 0.6667, 0.219], ["Ga", 0.3333, 0.1667, 0.219], ["Ga", 0.5, 0.5, 0.219], ["Ga", 0.6667, 0.8333, 0.219], ["Ga", 0.5, 0.0, 0.219], ["Ga", 0.6667, 0.3333, 0.219], ["Ga", 0.8333, 0.6667, 0.219], ["Ga", 0.8333, 0.1667, 0.219], ["N", 0.1667, 0.6667, 0.2325], ["N", 0.3333, 1.0, 0.2325], ["N", 0.1667, 0.1667, 0.2325], ["N", 0.3333, 0.5, 0.2325], ["N", 0.5, 0.8333, 0.2325], ["N", 0.5, 0.3333, 0.2325], ["N", 0.6667, 0.6667, 0.2325], ["N", 0.8333, 1.0, 0.2325], ["N", 0.6667, 0.1667, 0.2325], ["N", 0.8333, 0.5, 0.2325], ["N", 0.0, 0.8333, 0.2325], ["N", 1.0, 0.3333, 0.2325], ["H", 0.3333, 1.0, 0.254], ["H", 0.1667, 0.1667, 0.254], ["H", 0.3333, 0.5, 0.254], ["H", 0.5, 0.8333, 0.254], ["H", 0.6667, 0.6667, 0.254], ["H", 0.6667, 0.1667, 0.254], ["H", 0.8333, 0.5, 0.254], ["H", 0.0, 0.8333, 0.254], ["H", 1.0, 0.3333, 0.254], ["O", 0.5733, 0.4345, 0.8599], ["O", 0.8025, 0.505, 0.7447], ["Al", 0.6046, 0.8457, 0.7071], ["O", 0.7488, 0.2504, 0.8981], ["Al", 0.1492, 0.0088, 0.9435], ["Al", 0.1011, 0.7926, 0.8901], ["Ca", 0.3522, 0.8462, 0.9287], ["O", 0.8728, 0.1816, 0.9616], ["O", 0.6508, 0.9653, 0.8066], ["O", 0.4908, 0.9737, 0.6271], ["Al", 0.3492, 0.6395, 0.7563], ["Al", 0.3955, 0.9115, 0.8558], ["O", 0.7929, 0.932, 0.7036], ["Al", 0.0187, 0.1789, 0.9457], ["Ca", 0.6632, 0.1416, 0.6524], ["O", 0.8689, 0.6828, 0.9588], ["Al", 0.3729, 0.0516, 0.7663], ["Ca", 0.1671, 0.503, 0.9313], ["O", 0.2889, 0.1546, 0.7728], ["Al", 0.4807, 0.1589, 0.949], ["O", 0.0341, 0.3996, 0.7144], ["Ca", 0.4916, 0.2998, 0.6645], ["Al", 0.2965, 0.4251, 0.6557], ["O", 0.8362, 0.1466, 0.8516], ["Ca", 0.797, 0.5898, 0.7876], ["Ca", 0.47, 0.5457, 0.8766], ["O", 0.3854, 0.0734, 0.7288], ["O", 0.6883, 0.2076, 0.6986], ["O", 0.8912, 0.9419, 0.8398], ["Al", 0.9871, 0.1231, 0.8367], ["Al", 0.0203, 0.2709, 0.6477], ["O", 0.4444, 0.1921, 0.916], ["Ca", 0.7973, 0.879, 0.7965], ["O", 0.0243, 0.0032, 0.6283], ["O", 0.005, 0.0148, 0.9621], ["Ca", 0.8322, 0.8338, 0.9299], ["O", 0.339, 0.5163, 0.6896], ["Ca", 0.026, 0.524, 0.749], ["Al", 0.5044, 0.6888, 0.9484], ["O", 0.5713, 0.4266, 0.7941], ["Ca", 0.8568, 0.5313, 0.6578], ["O", 0.2529, 0.6499, 0.7281], ["Al", 0.6607, 0.0413, 0.8386], ["O", 0.6673, 0.3354, 0.6344], ["Al", 0.1584, 0.1325, 0.65], ["O", 0.9719, 0.7495, 0.8658], ["O", 0.5783, 0.6803, 0.7135], ["O", 0.0385, 0.7524, 0.7338], ["O", 0.155, 0.6643, 0.679], ["O", 0.6395, 0.8172, 0.6286], ["O", 0.5476, 0.8748, 0.8608], ["O", 0.8177, 0.7652, 0.751], ["O", 0.1694, 0.8527, 0.9621], ["O", 0.3646, 0.4889, 0.751], ["O", 0.9995, 0.2623, 0.9112], ["Ca", 0.2405, 0.8339, 0.7102], ["Al", 0.1708, 0.6488, 0.6431], ["Al", 0.8385, 0.1657, 0.8902], ["O", 0.6639, 0.8201, 0.9614], ["Ca", 0.9248, 0.8845, 0.6672], ["O", 0.3158, 0.1297, 0.6303], ["Ca", 0.4638, 0.7344, 0.8157], ["O", 0.6279, 0.3071, 0.9626], ["Al", 0.838, 0.7765, 0.8546], ["O", 0.1376, 0.4442, 0.6595], ["O", 0.2865, 0.4208, 0.9036], ["O", 0.2382, 0.5991, 0.7862], ["O", 0.0392, 0.0669, 0.7408], ["O", 0.1631, 0.9918, 0.6742], ["O", 0.8209, 0.663, 0.6903], ["Al", 0.2041, 0.7274, 0.7991], ["O", 0.3027, 0.7953, 0.8291], ["O", 0.4833, 0.3756, 0.7123], ["Al", 0.494, 0.8265, 0.6401], ["O", 0.3127, 0.1351, 0.9635], ["O", 0.2866, 0.8855, 0.8841], ["O", 0.1034, 0.6661, 0.9146], ["O", 0.7101, 0.7437, 0.882], ["Al", 0.0272, 0.6974, 0.9455], ["Ca", 0.8854, 0.179, 0.7109], ["Ca", 0.3214, 0.3748, 0.7932], ["O", 0.0213, 0.9135, 0.7875], ["Ca", 0.6307, 0.6626, 0.6624], ["O", 0.7735, 0.9972, 0.9041], ["O", 0.1688, 0.2911, 0.6272], ["O", 0.1973, 0.8233, 0.6312], ["Ca", 0.8175, 0.3326, 0.9398], ["O", 0.4947, 0.532, 0.96], ["O", 0.0075, 0.5315, 0.961], ["Al", 0.5234, 0.0733, 0.7082], ["O", 0.3453, 0.6776, 0.9603], ["O", 0.4288, 0.0438, 0.6758], ["O", 0.5278, 0.0808, 0.8463], ["Ca", 0.5707, 0.2524, 0.8772], ["O", 0.5298, 0.844, 0.6751], ["O", 0.55, 0.9485, 0.7265], ["Al", 0.1035, 0.0856, 0.7765], ["O", 0.1428, 0.1457, 0.9218], ["Al", 0.579, 0.5032, 0.827], ["Al", 0.4452, 0.5101, 0.7176], ["Ca", 0.5843, 0.3302, 0.7494], ["O", 0.4972, 0.7362, 0.9128], ["O", 0.8108, 0.6749, 0.6331], ["O", 0.027, 0.6621, 0.7899], ["Ca", 0.364, 0.3324, 0.9369], ["O", 0.3343, 0.6749, 0.6291], ["O", 0.0549, 0.868, 0.9192], ["O", 0.0114, 0.1479, 0.6719], ["O", 0.8639, 0.2079, 0.6298], ["Al", 0.6051, 0.9716, 0.7672], ["O", 0.2845, 0.2726, 0.6711], ["O", 0.7783, 0.0057, 0.7576], ["Ca", 0.2425, 0.1653, 0.7129], ["O", 0.4869, 0.0116, 0.9602], ["O", 0.7339, 0.6745, 0.8246], ["O", 0.0116, 0.5401, 0.6269], ["Al", 0.8507, 0.6618, 0.726], ["O", 0.2527, 0.8752, 0.7744], ["O", 0.1181, 0.2149, 0.8602], ["O", 0.4602, 0.485, 0.6357], ["O", 0.4985, 0.7837, 0.7698], ["O", 0.4346, 0.5313, 0.8286], ["O", 0.1641, 0.3297, 0.9616], ["Al", 0.1462, 0.2577, 0.8943], ["Al", 0.0697, 0.8129, 0.7687], ["Al", 0.636, 0.8489, 0.8895], ["O", 0.5473, 0.0997, 0.772], ["Al", 0.1816, 0.5301, 0.6963], ["O", 0.0648, 0.1763, 0.8022], ["Al", 0.8588, 0.9321, 0.7375], ["Al", 0.2897, 0.9822, 0.6508]]}, "definitions": "The barrier for holes is the channel's valence edge less the insulator's, and that for electrons is the insulator's conduction edge less the channel's. By our own rule, the glass's valence edge passes over one filled level for every 20 anions, which in oxides usually puts it 0.2 to 0.7 eV under the highest, and with nitrogen can put it further. Its conduction edge passes over up to as many empty levels that are spread over fewer than ten atoms.", "run_times": ["r²SCAN and HSE06 on the channel's crystal (4 atoms): 11 s on 16 vCPUs (Intel Xeon).", "melt, quench and vibrations of the glass with PET-MAD, 6 runs (115 atoms): 2,714 to 8,484 s each on 4 vCPUs (AMD EPYC).", "r²SCAN relaxation of the glass in the DFT code, 6 runs (115 atoms): 103 to 380 s each on 16 vCPUs (AMD EPYC, Intel Xeon).", "levels of the glass in the DFT code, once with HSE06 and twice with dielectric-dependent PBE0, 6 runs (115 atoms): 197 to 491 s each on 16 vCPUs (AMD EPYC, Intel Xeon).", "melt and quench of the insulator on the channel with PET-MAD, 10 runs (299 atoms): 815 to 3,025 s each on 16 vCPUs (AMD EPYC, Intel Xeon).", "r²SCAN relaxation of the stack in the DFT code, 10 runs (389 atoms): 316 to 1,166 s each on 16 vCPUs (AMD EPYC, Intel Xeon)."]}